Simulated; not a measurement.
{"formula": "Zr5Sb3", "space_group": "P6_3/mcm", "property": "magnetic ground state among collinear orders", "method": {"name": "r²SCAN", "program": "dft", "known_error": "On metals with no moment on V to Ni or in an f shell in our tests, it told rightly whether a magnet has a net moment or is an antiferromagnet in 4 of 7, gave moments to 7 of 18 that have no magnetic order, and made weak magnets' moments several times too large. Its competing phases and elements may have used one too. Put on one zero, their energies agreed within 0.13 meV per atom in nine of ten, but about one magnetic run in fifty ended in another state."}, "notes": ["The moments are spins alone, and a site's is that within a sphere whose radius is about 0.4 of its atom's shortest bond.", "A label such as Zr1 counts that element's sites, in the structure's order.", "The values with spin–orbit coupling rest on a further run, with no atom moved and the spins started along c. All the others leave it out.", "The polarisation is averaged over about 0.1 eV.", "A real form can lie above another if it is made at high pressure or temperature. DFT can also misrank two forms, as r²SCAN puts rutile above anatase, and hcp Co above bcc."], "caution": "Some of these results are doubtful; see the notes after them.", "values": {"magnetic_order": "ferromagnetic", "kind_of_order_is_decided_in_this_method": false, "net_moment_μB_per_formula_unit": 1.32, "magnetisation_T": 0.085, "site_moments_μB": {"Zr1": 0.05, "Zr2": 0.22}, "spin_polarisation_at_fermi_level_percent": 23, "with_spin_orbit": {"sizes_of_spin_moments_μB": {"Zr": {"from": 0.01, "to": 0.18}}, "net_spin_moment_μB_per_formula_unit": 0.97}, "without_it_on_the_same_k_points": {"sizes_of_spin_moments_μB": {"Zr": {"from": 0.01, "to": 0.19}}, "net_spin_moment_μB_per_formula_unit": 0.99}, "list_of_orders": [{"order": "parallel spins", "energy_meV_per_magnetic_atom": 0}, {"order": "spins opposed in 2/3 of the Zr2–Zr2 pairs at 5.07 Å", "energy_meV_per_magnetic_atom": 0.9}, {"order": "no moments", "energy_meV_per_magnetic_atom": 7.0}]}, "structure": {"cell": {"a": 8.499, "c": 5.773}, "sites": [["Zr", "4d", "1/3", "2/3", 0], ["Zr", "6g", 0.2551, 0, 0.25], ["Sb", "6g", 0.6138, 0, 0.25]], "relaxed_in": "r²SCAN", "starting_structure": "a calculated one from the Materials Project"}, "ground_state": {"method": "r²SCAN", "program": "dft", "energy_above_hull_meV_per_atom": 21}, "notes_on_the_results": {"notes": ["By their coarse meshes of k-points, the list's energies can be several meV off.", "Another structure of this formula, one from the Materials Project in space group Pnma, lies 9 meV per atom below the crystal.", "The magnetic order is undecided, since the lowest states are too close to rank with confidence. One of them has opposed spins and no net moment, and the values are for another. DFT often gives a metal weak moments that the real one lacks, so this one's may not be real.", "This is the lowest state found from 11 collinear starts. The list's distances and energies, per magnetic atom, are from rougher runs with fewer k-points, on the structure relaxed from parallel spins. With the full k-points, and relaxed only where that promised a gain, the best other state lies 2.3 meV per magnetic atom higher. The atoms that count as magnetic here are 3/5 of the Zr.", "Its states at the Fermi level have no value with spin–orbit coupling, since the ground state and the further runs with it and without it don't all have the same net moment, which may or may not be the coupling's doing."]}}